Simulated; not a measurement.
{"material": "RhGe on GaP(110)", "family": "semiconductors under one contact", "design": {"semiconductor": "GaP", "face": "(110)", "contact": "RhGe"}, "name": "RhGe on GaP(110)", "semiconductor": "GaP", "semiconductor_face": "(110)", "contact": "RhGe", "contact_structure": "MnP type", "contact_space_group": "Pnma", "spin": "none, so any magnetic order is left out", "terminating_element": null, "segregated_element": null, "method": "Periodic cells of alternating semiconductor and contact, each with two interfaces and its own orientation of the contact, which takes the strain. The learned potential PET-MAD chose each cell's endings and arrangement. Our DFT code then relaxed all but the semiconductor's middle in r²SCAN (PAW, 480 eV). A barrier joins r²SCAN's Fermi level to the bulk's HSE06 band edges through the electrostatic potential in that middle, with spin–orbit coupling in the valence edge. It and the interface energy are means of the cell's two interfaces. The interface energy is against the bulk semiconductor and the strained contact, whose strain energy is the learned potential's, at the chemical potentials given, which are in the middle of any range that is left free, and against the pure element for any added atoms. That with no reservoir has each cell at the potentials that favour it least, of those that the two crystals allow. A relaxation has settled once its forces are under 0.12 eV/Å and the next step promises under 0.03 eV, or once they are under 0.35 eV/Å and two steps have gained under 0.03 eV.", "check_against_measurements": {"summary": "The calculated electron barriers were compared with 84 published values, for cleanly laid metals and a few silicides on 16 semiconductors, and their difference between two semiconductors under one contact was 0.42 eV off (root mean square), or 0.38 eV without two partly finished cases. Diamond, SiC, GaN and ZnO were then set aside, as their barriers had been 0.6 to 1.2 eV off in separate checks of changing the contact, and on the other eleven it was 0.30 eV off, against 0.58 eV for predicting none, with barriers that were 0.16 eV too low on average, and nearly 0.4 eV on ZnS, ZnTe and CdTe. The difference between two contacts on one III–V crystal was worse than predicting none, and so was that between two nitrides or other such compounds on Si or Ge. On Ge, counting a later comparison, six of the seven contacts that were calculated under 0.35 eV measure 0.49 to 0.60. The ordered alloys, InAs, GaSb, AlSb, AlP, BP, BAs, BeTe, CdSe, the polar faces of CdS, compound contacts on any of these but Si and Ge, hole barriers, interface energies and the effect of changing the face are unchecked.", "properties": {"electron barrier": {"bar": "missed, with an error in a change of 0.42 eV, against a bar of 0.40 and 1.50 for predicting no change, once two partly finished cases are counted", "least_change_taken_as_resolved": "0.45 eV"}}, "failed": {"a barrier's change between two contacts on one III–V crystal": "an error in a change of 0.22 eV, against a bar of 0.40 and 0.17 for predicting no change", "a barrier's change between two nitrides or other such compounds on Si or Ge": "an error in a change of 0.36 eV, against a bar of 0.40 and 0.26 for predicting no change"}}, "notes": ["every interface is clean and at 0 K; the search lets the outer 3 to 4 Å of each crystal mix, which for a reactive metal can take up most or all of the contact, as that may be only 11 Å thick", "the search is short and can miss the lowest arrangement, and the barriers have no image lowering or band bending", "the k-mesh is shifted to leave out the zone's centre, so states at a band's very edge aren't sampled; a negative barrier means that the Fermi level lies in the band, and its size is rough", "VASP supplied the band edges' small steps from the k-mesh to the true extrema, and the spin–orbit shift"], "caution": "Some of these results are doubtful; see the notes after them.", "electron_barrier_eV": 1.24, "hole_barrier_eV": 1.0, "hse06_band_gap_eV": 2.23, "interface_energy_J_per_m2": 0.83, "interface_energy_with_no_reservoir_J_per_m2": 1.47, "values_are": "means over the cells", "cells_without_a_result": 0, "barrier_standard_error_eV": 0.09, "barrier_standard_error_is": "from these cells' scatter", "chemical_potentials_against_the_elements_eV": {"Ga": -0.53, "P": -0.53, "Rh": -0.56, "Ge": -0.56}, "cells": [{"contact_face": "(011)", "contact_strains_percent": [6.6, -3.7], "area_angstrom2": 42.0, "formula": "Ga26Ge16P22Rh20", "electron_barrier_eV": 0.99, "hole_barrier_eV": 1.24, "interface_energy_J_per_m2": 0.62, "k_mesh": [6, 4, 1], "largest_force_eV_per_angstrom": 0.088, "relaxation_settled": true, "thickest_mixed_layer_angstrom": 0.0, "contact_atoms": 36, "contact_atoms_over_3.6_angstrom_from_the_semiconductors": 18, "structure_from_the_learned_potential": {"lattice_angstrom": [[0.0, 5.45, 0.0], [-7.707, 0.0, 0.0], [-2.656, 2.725, 35.604]], "species": ["Rh", "Rh", "Rh", "Rh", "Ge", "Ge", "Ge", "Ge", "Rh", "Rh", "Rh", "Rh", "Ga", "Ga", "P", "P", "Ga", "Ga", "Ga", "Ga", "P", "P", "Ga", "P", "Ga", "P", "Ga", "P", "Ga", "P", "Ga", "P", "Ga", "P", "Ga", "P", "Ga", "P", "Ga", "P", "Ga", "P", "Ga", "P", "Ga", "P", "Ga", "P", "Ga", "P", "P", "P", "Ga", "Ga", "Ga", "Ga", "P", "P", "Ga", "Ga", "Rh", "Rh", "Rh", "Rh", "Ge", "Ge", "Ge", "Ge", "Rh", "Rh", "Rh", "Rh", "Ge", "Ge", "Ge", "Ge", "Rh", "Rh", "Rh", "Rh", "Ge", "Ge", "Ge", "Ge"], "cartesian_positions_angstrom": [[-4.474, 5.178, -14.972], [-0.653, 2.444, -14.965], [-0.162, 5.162, -14.778], [-4.05, 2.462, -14.586], [-6.209, 3.589, -13.941], [-2.299, 4.108, -13.862], [-0.271, 1.231, -12.824], [-4.098, 0.775, -12.763], [-2.357, 2.386, -11.943], [-6.307, 5.134, -11.896], [-5.802, 2.345, -11.808], [-2.006, 5.172, -11.508], [-0.244, 3.425, -11.312], [-4.137, 3.944, -11.296], [-1.879, 1.534, -9.773], [-5.735, 1.37, -9.716], [0.021, 5.517, -9.603], [-3.745, 5.619, -9.382], [-5.803, 2.722, -7.752], [-1.914, 2.758, -7.696], [-0.001, 4.112, -7.716], [-3.853, 4.071, -7.655], [-3.856, 0.014, -5.75], [-5.779, 1.378, -5.797], [0.015, 0.005, -5.77], [-1.917, 1.358, -5.794], [-1.927, 2.725, -3.854], [-3.854, 4.088, -3.854], [-5.781, 2.725, -3.854], [0.0, 4.088, -3.854], [0.0, 0.0, -1.927], [-1.927, 1.362, -1.927], [-3.854, 0.0, -1.927], [-5.781, 1.362, -1.927], [-5.781, 2.725, 0.0], [0.0, 4.088, 0.0], [-1.927, 2.725, 0.0], [-3.854, 4.088, 0.0], [-3.854, 0.0, 1.927], [-5.781, 1.362, 1.927], [0.0, 0.0, 1.927], [-1.927, 1.362, 1.927], [-1.927, 2.725, 3.854], [-3.854, 4.088, 3.854], [-5.781, 2.725, 3.854], [0.0, 4.088, 3.854], [-0.013, 0.005, 5.77], [-1.929, 1.376, 5.797], [-3.85, 0.012, 5.753], [-5.79, 1.358, 5.795], [-3.855, 4.065, 7.656], [-7.708, 4.109, 7.712], [-5.798, 2.754, 7.7], [-1.904, 2.718, 7.753], [-3.954, 5.621, 9.373], [-7.721, 5.512, 9.6], [-1.966, 1.368, 9.72], [-5.82, 1.529, 9.776], [-3.604, 3.94, 11.289], [-7.49, 3.428, 11.327], [-5.735, 5.174, 11.507], [-1.437, 5.139, 11.875], [-1.932, 2.35, 11.811], [-5.378, 2.386, 11.947], [-3.635, 0.772, 12.767], [-7.465, 1.223, 12.822], [-5.439, 4.112, 13.863], [-1.536, 3.605, 13.937], [-3.685, 2.464, 14.588], [-7.581, 5.167, 14.783], [-7.085, 2.448, 14.956], [-3.271, 5.182, 14.985], [-5.391, 0.834, 15.724], [-1.564, 1.392, 15.738], [-3.278, 3.491, 16.87], [-7.113, 4.054, 16.943], [-1.564, 5.145, 17.642], [-5.434, 2.426, 17.707], [-4.961, 5.152, 17.895], [-1.123, 2.42, 17.964], [-7.115, 0.766, 18.735], [-3.282, 1.331, 18.661], [-5.008, 3.554, 19.879], [-1.121, 4.112, 19.867]]}, "structure_relaxed_in_r2scan": {"lattice_angstrom": [[0.0, 5.45, 0.0], [-7.707, 0.0, 0.0], [-2.631, 2.708, 35.528]], "species": ["Rh", "Rh", "Rh", "Rh", "Ge", "Ge", "Ge", "Ge", "Rh", "Rh", "Rh", "Rh", "Ga", "Ga", "P", "P", "Ga", "Ga", "Ga", "Ga", "P", "P", "Ga", "P", "Ga", "P", "Ga", "P", "Ga", "P", "Ga", "P", "Ga", "P", "Ga", "P", "Ga", "P", "Ga", "P", "Ga", "P", "Ga", "P", "Ga", "P", "Ga", "P", "Ga", "P", "P", "P", "Ga", "Ga", "Ga", "Ga", "P", "P", "Ga", "Ga", "Rh", "Rh", "Rh", "Rh", "Ge", "Ge", "Ge", "Ge", "Rh", "Rh", "Rh", "Rh", "Ge", "Ge", "Ge", "Ge", "Rh", "Rh", "Rh", "Rh", "Ge", "Ge", "Ge", "Ge"], "cartesian_positions_angstrom": [[-4.462, 5.215, -14.967], [-0.63, 2.486, -14.889], [-0.119, 5.207, -14.808], [-4.024, 2.497, -14.565], [-6.176, 3.644, -13.934], [-2.276, 4.171, -13.848], [-0.31, 1.19, -12.806], [-4.107, 0.799, -12.766], [-2.353, 2.414, -11.946], [-6.304, 5.152, -11.845], [-5.803, 2.356, -11.808], [-2.002, 5.21, -11.448], [-0.245, 3.436, -11.314], [-4.135, 3.942, -11.298], [-1.888, 1.546, -9.798], [-5.747, 1.347, -9.736], [-0.003, 5.51, -9.614], [-3.748, 5.628, -9.386], [-5.811, 2.72, -7.774], [-1.918, 2.742, -7.705], [-0.006, 4.107, -7.724], [-3.858, 4.06, -7.665], [-3.862, 0.007, -5.762], [-5.782, 1.375, -5.806], [0.014, -0.0, -5.778], [-1.92, 1.351, -5.795], [-1.927, 2.725, -3.854], [-3.854, 4.088, -3.854], [-5.781, 2.725, -3.854], [0.0, 4.088, -3.854], [0.0, 0.0, -1.927], [-1.927, 1.362, -1.927], [-3.854, 0.0, -1.927], [-5.781, 1.362, -1.927], [-5.781, 2.725, 0.0], [0.0, 4.088, 0.0], [-1.927, 2.725, 0.0], [-3.854, 4.088, 0.0], [-3.854, 0.0, 1.927], [-5.781, 1.362, 1.927], [0.0, 0.0, 1.927], [-1.927, 1.362, 1.927], [-1.927, 2.725, 3.854], [-3.854, 4.088, 3.854], [-5.781, 2.725, 3.854], [0.0, 4.088, 3.854], [-0.015, -0.003, 5.78], [-1.927, 1.372, 5.806], [-3.848, 0.003, 5.765], [-5.789, 1.349, 5.796], [-3.854, 4.057, 7.671], [-7.706, 4.102, 7.728], [-5.794, 2.736, 7.712], [-1.902, 2.714, 7.779], [-3.965, 5.624, 9.393], [-7.711, 5.506, 9.619], [-1.967, 1.344, 9.746], [-5.826, 1.543, 9.808], [-3.594, 3.935, 11.309], [-7.481, 3.433, 11.329], [-5.724, 5.205, 11.455], [-1.426, 5.149, 11.845], [-1.922, 2.352, 11.819], [-5.375, 2.408, 11.959], [-3.62, 0.793, 12.781], [-7.418, 1.177, 12.816], [-5.465, 4.163, 13.862], [-1.569, 3.64, 13.946], [-3.716, 2.488, 14.581], [-7.626, 5.199, 14.823], [-7.113, 2.476, 14.899], [-3.285, 5.206, 14.986], [-5.418, 0.867, 15.707], [-1.592, 1.431, 15.729], [-3.278, 3.498, 16.85], [-7.118, 4.062, 16.939], [-1.58, 5.16, 17.621], [-5.425, 2.46, 17.698], [-4.974, 5.184, 17.857], [-1.106, 2.434, 17.934], [-7.118, 0.77, 18.698], [-3.278, 1.338, 18.605], [-4.956, 3.582, 19.844], [-1.075, 4.149, 19.82]]}}, {"contact_face": "(100)", "contact_strains_percent": [3.9, -5.3], "area_angstrom2": 63.0, "formula": "Ga42Ge24P42Rh34", "electron_barrier_eV": 1.42, "hole_barrier_eV": 0.82, "interface_energy_J_per_m2": 0.98, "rough_electron_barriers_at_the_semiconductors_upper_and_lower_faces_from_the_field_in_its_middle_eV": [1.32, 1.51], "k_mesh": [4, 4, 1], "largest_force_eV_per_angstrom": 0.031, "relaxation_settled": true, "thickest_mixed_layer_angstrom": 2.1, "contact_atoms": 58, "contact_atoms_over_3.6_angstrom_from_the_semiconductors": 32, "structure_from_the_learned_potential": {"lattice_angstrom": [[3.854, 5.45, 0.0], [-7.707, 5.45, 0.0], [-1.092, -2.988, 40.225]], "species": ["Rh", "Rh", "Rh", "Rh", "Rh", "Rh", "Ge", "Ge", "Ge", "Ge", "Ge", "Ge", "Rh", "Rh", "Rh", "Rh", "Rh", "Rh", "P", "Ga", "P", "Ga", "Rh", "Ga", "P", "Rh", "P", "P", "Ga", "Ga", "P", "Ga", "P", "P", "P", "Ga", "Ga", "Ga", "Ga", "Ga", "Ga", "P", "P", "P", "Ga", "P", "Ga", "P", "Ga", "P", "Ga", "P", "Ga", "P", "Ga", "P", "Ga", "P", "Ga", "P", "Ga", "P", "Ga", "P", "Ga", "P", "Ga", "P", "Ga", "P", "Ga", "P", "Ga", "P", "Ga", "P", "Ga", "P", "Ga", "P", "Ga", "P", "Ga", "P", "Ga", "P", "P", "P", "P", "Ga", "Ga", "Ga", "Ga", "Ga", "P", "Ga", "P", "P", "P", "Rh", "Rh", "P", "P", "Ga", "Rh", "Ga", "Ga", "Rh", "Rh", "Rh", "Rh", "Rh", "Ge", "Ge", "Ge", "Ge", "Ge", "Ge", "Rh", "Rh", "Rh", "Rh", "Rh", "Rh", "Ge", "Ge", "Ge", "Ge", "Ge", "Ge", "Rh", "Rh", "Rh", "Rh", "Rh", "Rh", "Ge", "Ge", "Ge", "Ge", "Ge", "Ge"], "cartesian_positions_angstrom": [[0.019, 5.31, -18.349], [-2.519, 7.099, -18.345], [-3.515, 2.959, -18.331], [-0.893, 1.156, -18.282], [-5.039, 8.947, -18.24], [-6.085, 4.812, -18.222], [-2.205, 4.834, -17.25], [-4.736, 6.698, -17.138], [0.483, 3.227, -17.089], [1.126, 6.676, -16.595], [-1.554, 8.484, -16.496], [-4.116, 10.373, -16.343], [-2.877, 6.513, -15.582], [-0.453, 5.08, -15.494], [-3.191, 3.375, -15.472], [-0.568, 1.885, -15.378], [-5.424, 8.297, -15.33], [-5.647, 5.276, -15.321], [-0.051, 6.982, -14.244], [-3.024, 8.416, -14.07], [-6.337, 6.852, -13.734], [1.125, 4.454, -13.773], [-4.165, 10.602, -13.725], [-3.774, 5.032, -13.731], [-1.808, 1.541, -13.495], [-1.733, 6.374, -13.014], [-3.951, 9.52, -11.65], [0.021, 4.189, -11.638], [-5.84, 8.034, -11.551], [-1.883, 2.825, -11.527], [-3.812, 4.186, -11.532], [-1.929, 8.255, -11.475], [1.964, 6.858, -9.639], [-1.889, 6.832, -9.601], [-5.821, 6.743, -9.609], [-3.897, 10.84, -9.672], [0.063, 5.497, -9.654], [-3.83, 5.503, -9.591], [-5.797, 8.159, -7.706], [-1.908, 2.746, -7.7], [-1.912, 8.191, -7.674], [0.015, 4.108, -7.726], [-3.866, 9.511, -7.718], [-3.839, 4.1, -7.693], [-3.848, 5.459, -5.771], [-1.918, 6.811, -5.768], [-7.714, 5.44, -5.792], [-5.788, 6.802, -5.778], [0.011, 5.454, -5.783], [-1.919, 1.368, -5.782], [-1.927, 8.175, -3.854], [-3.854, 4.088, -3.854], [-5.781, 8.175, -3.854], [-3.854, 9.538, -3.854], [-1.927, 2.725, -3.854], [0.0, 4.088, -3.854], [-3.854, 5.45, -1.927], [-1.927, 6.812, -1.927], [-7.708, 5.45, -1.927], [-5.781, 6.812, -1.927], [0.0, 5.45, -1.927], [-1.927, 1.362, -1.927], [-1.927, 8.175, 0.0], [-3.854, 4.088, 0.0], [-5.781, 8.175, 0.0], [-3.854, 9.538, 0.0], [-1.927, 2.725, 0.0], [0.0, 4.088, 0.0], [-3.854, 5.45, 1.927], [-1.927, 6.812, 1.927], [-7.708, 5.45, 1.927], [-5.781, 6.812, 1.927], [0.0, 5.45, 1.927], [-1.927, 1.362, 1.927], [-1.927, 8.175, 3.854], [-3.854, 4.088, 3.854], [-5.781, 8.175, 3.854], [-3.854, 9.538, 3.854], [-1.927, 2.725, 3.854], [0.0, 4.088, 3.854], [-3.879, 5.492, 5.697], [-1.928, 6.785, 5.755], [-7.718, 5.447, 5.794], [-5.799, 6.818, 5.792], [0.022, 5.456, 5.77], [-1.92, 1.388, 5.87], [-3.927, 4.102, 7.542], [0.06, 4.047, 7.667], [-3.845, 9.488, 7.707], [-1.922, 8.13, 7.681], [-1.967, 2.861, 7.778], [-5.754, 8.123, 7.767], [-3.928, 5.386, 9.469], [0.044, 5.353, 9.579], [-1.923, 6.642, 9.534], [-3.781, 10.706, 9.702], [-5.818, 6.803, 9.759], [-2.216, 2.396, 10.143], [-3.904, 3.583, 10.987], [2.004, 5.827, 11.126], [-1.686, 4.087, 11.727], [0.531, 4.274, 11.79], [-3.696, 9.606, 11.819], [-1.583, 7.086, 11.804], [0.288, 2.048, 11.894], [-5.042, 7.015, 12.108], [-1.931, 1.937, 13.118], [-4.041, 3.51, 13.315], [2.2, 4.024, 13.357], [-0.088, 5.85, 13.35], [-3.187, 7.91, 13.374], [-6.52, 5.315, 13.424], [-1.832, 4.249, 14.335], [-4.291, 5.804, 14.36], [0.745, 2.124, 14.382], [-1.185, 7.591, 15.03], [1.506, 5.789, 15.19], [-3.679, 9.495, 15.239], [-1.072, 2.329, 16.073], [1.797, 3.57, 16.179], [-3.609, 4.106, 16.171], [-3.344, 7.233, 16.206], [-0.757, 5.435, 16.198], [-6.16, 5.921, 16.226], [-1.94, 9.161, 17.34], [3.213, 5.6, 17.368], [0.596, 7.375, 17.311], [-2.608, 5.541, 17.925], [-5.174, 7.358, 17.958], [-0.037, 3.706, 17.91], [-2.976, 7.759, 19.084], [2.177, 4.12, 19.054], [-0.395, 5.93, 19.048], [-3.967, 3.636, 19.054], [-6.504, 5.439, 19.103], [-1.398, 1.823, 19.041], [-4.306, 5.855, 20.227], [0.831, 2.198, 20.218], [-1.764, 4.034, 20.154], [-1.135, 7.638, 20.799], [-3.662, 9.488, 20.852], [1.47, 5.808, 20.796]]}, "structure_relaxed_in_r2scan": {"lattice_angstrom": [[3.854, 5.45, 0.0], [-7.707, 5.45, 0.0], [-1.059, -2.953, 40.194]], "species": ["Rh", "Rh", "Rh", "Rh", "Rh", "Rh", "Ge", "Ge", "Ge", "Ge", "Ge", "Ge", "Rh", "Rh", "Rh", "Rh", "Rh", "Rh", "P", "Ga", "P", "Ga", "Rh", "Ga", "P", "Rh", "P", "P", "Ga", "Ga", "P", "Ga", "P", "P", "P", "Ga", "Ga", "Ga", "Ga", "Ga", "Ga", "P", "P", "P", "Ga", "P", "Ga", "P", "Ga", "P", "Ga", "P", "Ga", "P", "Ga", "P", "Ga", "P", "Ga", "P", "Ga", "P", "Ga", "P", "Ga", "P", "Ga", "P", "Ga", "P", "Ga", "P", "Ga", "P", "Ga", "P", "Ga", "P", "Ga", "P", "Ga", "P", "Ga", "P", "Ga", "P", "P", "P", "P", "Ga", "Ga", "Ga", "Ga", "Ga", "P", "Ga", "P", "P", "P", "Rh", "Rh", "P", "P", "Ga", "Rh", "Ga", "Ga", "Rh", "Rh", "Rh", "Rh", "Rh", "Ge", "Ge", "Ge", "Ge", "Ge", "Ge", "Rh", "Rh", "Rh", "Rh", "Rh", "Rh", "Ge", "Ge", "Ge", "Ge", "Ge", "Ge", "Rh", "Rh", "Rh", "Rh", "Rh", "Rh", "Ge", "Ge", "Ge", "Ge", "Ge", "Ge"], "cartesian_positions_angstrom": [[0.036, 5.276, -18.396], [-2.477, 7.088, -18.347], [-3.497, 2.925, -18.375], [-0.89, 1.136, -18.305], [-5.048, 8.947, -18.251], [-6.094, 4.801, -18.238], [-2.196, 4.808, -17.292], [-4.694, 6.724, -17.157], [0.471, 3.161, -17.163], [1.13, 6.64, -16.648], [-1.503, 8.533, -16.534], [-4.132, 10.34, -16.354], [-2.788, 6.487, -15.597], [-0.417, 5.007, -15.563], [-3.145, 3.34, -15.519], [-0.499, 1.797, -15.38], [-5.452, 8.339, -15.368], [-5.718, 5.346, -15.346], [-0.071, 6.931, -14.337], [-3.038, 8.461, -14.153], [-6.382, 6.896, -13.749], [1.136, 4.517, -13.744], [-4.144, 10.624, -13.662], [-3.768, 4.972, -13.811], [-1.835, 1.572, -13.521], [-1.756, 6.413, -13.07], [-3.967, 9.512, -11.614], [0.039, 4.169, -11.608], [-5.846, 8.03, -11.535], [-1.906, 2.85, -11.554], [-3.846, 4.208, -11.569], [-1.958, 8.257, -11.494], [1.954, 6.876, -9.654], [-1.891, 6.837, -9.592], [-5.824, 6.731, -9.601], [-3.912, 10.843, -9.666], [0.058, 5.498, -9.652], [-3.828, 5.503, -9.599], [-5.802, 8.153, -7.708], [-1.91, 2.747, -7.708], [-1.918, 8.193, -7.676], [0.017, 4.112, -7.726], [-3.875, 9.515, -7.713], [-3.84, 4.1, -7.703], [-3.851, 5.456, -5.777], [-1.921, 6.815, -5.766], [-7.717, 5.438, -5.79], [-5.79, 6.803, -5.776], [0.008, 5.454, -5.785], [-1.92, 1.373, -5.785], [-1.927, 8.175, -3.854], [-3.854, 4.088, -3.854], [-5.781, 8.175, -3.854], [-3.854, 9.538, -3.854], [-1.927, 2.725, -3.854], [0.0, 4.088, -3.854], [-3.854, 5.45, -1.927], [-1.927, 6.812, -1.927], [-7.708, 5.45, -1.927], [-5.781, 6.812, -1.927], [0.0, 5.45, -1.927], [-1.927, 1.362, -1.927], [-1.927, 8.175, 0.0], [-3.854, 4.088, 0.0], [-5.781, 8.175, 0.0], [-3.854, 9.538, 0.0], [-1.927, 2.725, 0.0], [0.0, 4.088, 0.0], [-3.854, 5.45, 1.927], [-1.927, 6.812, 1.927], [-7.708, 5.45, 1.927], [-5.781, 6.812, 1.927], [0.0, 5.45, 1.927], [-1.927, 1.362, 1.927], [-1.927, 8.175, 3.854], [-3.854, 4.088, 3.854], [-5.781, 8.175, 3.854], [-3.854, 9.538, 3.854], [-1.927, 2.725, 3.854], [0.0, 4.088, 3.854], [-3.893, 5.495, 5.695], [-1.946, 6.801, 5.764], [-7.741, 5.446, 5.794], [-5.817, 6.82, 5.79], [-0.005, 5.458, 5.773], [-1.946, 1.385, 5.858], [-3.95, 4.121, 7.548], [0.017, 4.049, 7.672], [-3.891, 9.505, 7.712], [-1.961, 8.165, 7.684], [-1.996, 2.852, 7.764], [-5.795, 8.126, 7.762], [-3.961, 5.429, 9.456], [-0.061, 5.289, 9.636], [-1.947, 6.691, 9.53], [-3.826, 10.726, 9.708], [-5.868, 6.814, 9.759], [-2.245, 2.413, 10.14], [-3.83, 3.668, 11.02], [1.955, 5.856, 11.097], [-1.622, 4.013, 11.78], [0.596, 4.233, 11.821], [-3.548, 9.633, 11.812], [-1.79, 6.663, 11.886], [0.321, 2.001, 11.894], [-5.001, 7.06, 12.123], [-1.867, 1.84, 13.186], [-3.989, 3.535, 13.316], [2.304, 4.109, 13.331], [-0.037, 5.776, 13.409], [-3.119, 7.963, 13.355], [-6.411, 5.327, 13.454], [-1.776, 4.176, 14.405], [-4.228, 5.83, 14.388], [0.799, 2.139, 14.379], [-1.136, 7.605, 15.017], [1.528, 5.782, 15.264], [-3.639, 9.505, 15.257], [-1.016, 2.372, 16.079], [1.847, 3.546, 16.184], [-3.579, 4.123, 16.18], [-3.288, 7.236, 16.206], [-0.738, 5.469, 16.211], [-6.096, 5.936, 16.24], [-1.91, 9.165, 17.309], [3.269, 5.602, 17.338], [0.632, 7.392, 17.28], [-2.581, 5.553, 17.948], [-5.12, 7.361, 17.975], [0.018, 3.738, 17.931], [-2.937, 7.781, 19.073], [2.244, 4.125, 19.034], [-0.361, 5.955, 19.012], [-3.942, 3.644, 19.035], [-6.46, 5.458, 19.086], [-1.358, 1.821, 18.993], [-4.268, 5.859, 20.192], [0.865, 2.22, 20.148], [-1.726, 4.035, 20.086], [-1.095, 7.659, 20.796], [-3.608, 9.516, 20.844], [1.505, 5.825, 20.759]]}}, {"contact_face": "(001)", "contact_strains_percent": [-1.7, -5.3], "area_angstrom2": 105.0, "formula": "Ga75Ge60P75Rh72", "electron_barrier_eV": 1.19, "hole_barrier_eV": 1.04, "interface_energy_J_per_m2": 0.8, "rough_electron_barriers_at_the_semiconductors_upper_and_lower_faces_from_the_field_in_its_middle_eV": [1.14, 1.25], "k_mesh": [4, 2, 1], "largest_force_eV_per_angstrom": 0.096, "relaxation_settled": true, "thickest_mixed_layer_angstrom": 0.0, "contact_atoms": 132, "contact_atoms_over_3.6_angstrom_from_the_semiconductors": 93, "structure_from_the_learned_potential": {"lattice_angstrom": [[-7.707, 5.45, 0.0], [-3.854, -10.9, 0.0], [-1.565, -4.898, 47.021]], "species": ["Ge", "Ge", "Ge", "Ge", "Ge", "Ge", "Ge", "Ge", "Ge", "Ge", "Ge", "Ge", "Rh", "Rh", "Rh", "Rh", "Rh", "Rh", "Rh", "Rh", "Rh", "Rh", "Rh", "Rh", "P", "Ga", "P", "P", "Ga", "P", "P", "Ga", "Ga", "Ga", "Ga", "P", "Ga", "Ga", "P", "Ga", "P", "Ga", "P", "P", "P", "P", "P", "Ga", "P", "Ga", "P", "Ga", "Ga", "Ga", "Ga", "Ga", "Ga", "Ga", "Ga", "P", "P", "P", "P", "P", "Ga", "P", "Ga", "P", "Ga", "P", "Ga", "P", "Ga", "P", "Ga", "P", "Ga", "P", "Ga", "P", "Ga", "P", "Ga", "P", "Ga", "P", "Ga", "P", "Ga", "P", "Ga", "P", "Ga", "P", "Ga", "P", "Ga", "P", "Ga", "P", "Ga", "P", "Ga", "P", "Ga", "P", "Ga", "P", "Ga", "P", "Ga", "P", "Ga", "P", "Ga", "P", "Ga", "P", "Ga", "P", "Ga", "P", "Ga", "P", "Ga", "P", "Ga", "P", "Ga", "P", "Ga", "P", "Ga", "P", "P", "P", "P", "P", "P", "Ga", "Ga", "Ga", "Ga", "Ga", "Ga", "Ga", "Ga", "P", "Ga", "Ga", "P", "P", "P", "P", "P", "P", "P", "Ga", "Ga", "P", "Ga", "Ga", "P", "Ga", "Ga", "Ga", "Ga", "P", "Ga", "P", "P", "Ga", "P", "P", "Rh", "Rh", "Rh", "Rh", "Rh", "Rh", "Rh", "Rh", "Rh", "Rh", "Rh", "Rh", "Ge", "Ge", "Ge", "Ge", "Ge", "Ge", "Ge", "Ge", "Ge", "Ge", "Ge", "Ge", "Rh", "Rh", "Rh", "Rh", "Rh", "Rh", "Rh", "Rh", "Rh", "Rh", "Rh", "Rh", "Ge", "Ge", "Ge", "Ge", "Ge", "Ge", "Ge", "Ge", "Ge", "Ge", "Ge", "Ge", "Rh", "Rh", "Rh", "Rh", "Rh", "Rh", "Rh", "Rh", "Rh", "Rh", "Rh", "Rh", "Ge", "Ge", "Ge", "Ge", "Ge", "Ge", "Ge", "Ge", "Ge", "Ge", "Ge", "Ge", "Rh", "Rh", "Rh", "Rh", "Rh", "Rh", "Rh", "Rh", "Rh", "Rh", "Rh", "Rh", "Ge", "Ge", "Ge", "Ge", "Ge", "Ge", "Ge", "Ge", "Ge", "Ge", "Ge", "Ge", "Rh", "Rh", "Rh", "Rh", "Rh", "Rh", "Rh", "Rh", "Rh", "Rh", "Rh", "Rh"], "cartesian_positions_angstrom": [[-7.598, -3.266, -17.225], [-1.836, -0.576, -17.234], [-10.216, -1.512, -17.221], [-4.437, 1.224, -17.212], [-5.024, -5.065, -17.145], [-6.976, 3.044, -17.091], [-5.758, -8.716, -16.654], [-2.422, -4.264, -16.606], [-7.651, -0.526, -16.543], [-8.129, -6.918, -16.502], [-10.893, -5.138, -16.284], [-5.026, -2.358, -16.194], [-8.651, -4.618, -15.487], [-2.621, -2.066, -15.432], [-5.934, -6.577, -15.376], [-5.501, -0.004, -15.351], [-3.5, -8.239, -15.337], [-7.904, 1.73, -15.009], [-6.051, 3.82, -14.95], [-1.474, 0.506, -14.989], [-9.529, -0.54, -14.946], [-7.241, -2.298, -14.927], [-3.772, 2.113, -14.916], [-4.171, -4.337, -14.874], [-9.304, -2.913, -14.032], [-0.559, -1.411, -13.894], [-5.532, -8.434, -13.858], [-5.834, 1.799, -13.834], [-3.554, -0.4, -13.827], [-2.203, -3.746, -13.753], [-6.047, -3.818, -13.601], [-3.956, -6.345, -13.602], [-7.537, -5.692, -13.569], [-7.369, -0.299, -13.494], [-9.521, -2.63, -11.618], [-3.838, -1.324, -11.622], [-5.797, 2.646, -11.561], [-5.759, -2.693, -11.549], [-7.76, 3.944, -11.575], [-2.018, -2.817, -11.505], [-7.747, -6.826, -11.524], [-5.768, -8.101, -11.485], [-7.617, -1.242, -11.391], [-3.807, -6.843, -11.368], [-9.61, -4.092, -9.732], [-1.938, 1.324, -9.673], [-5.776, -4.071, -9.626], [-7.703, 5.452, -9.717], [-5.746, 1.358, -9.602], [-3.854, -0.032, -9.651], [-1.938, -4.095, -9.561], [-7.695, -5.443, -9.624], [-3.858, -5.408, -9.529], [-7.687, 0.061, -9.493], [-9.638, -2.746, -7.75], [-5.781, -8.196, -7.721], [-5.759, 2.754, -7.702], [-5.776, -2.725, -7.691], [-1.918, -2.683, -7.684], [-7.688, 4.114, -7.748], [-3.856, -1.358, -7.704], [-7.687, -6.804, -7.702], [-3.858, -6.84, -7.678], [-7.712, -1.38, -7.656], [-3.86, 0.008, -5.776], [-5.772, -4.092, -5.774], [-7.698, -5.447, -5.773], [-5.784, 1.372, -5.786], [0.008, -0.001, -5.789], [-1.924, -4.079, -5.781], [-3.846, -5.452, -5.767], [-5.78, -9.545, -5.787], [-7.71, 0.008, -5.757], [-9.629, -4.09, -5.801], [-5.781, -8.175, -3.854], [-3.854, -1.362, -3.854], [-5.781, -2.725, -3.854], [-7.708, -6.812, -3.854], [-9.634, -2.725, -3.854], [-7.708, 4.088, -3.854], [-1.927, -2.725, -3.854], [-3.854, -6.812, -3.854], [-5.781, 2.725, -3.854], [-7.708, -1.362, -3.854], [-3.854, -5.45, -1.927], [-5.781, -9.538, -1.927], [-3.854, 0.0, -1.927], [-5.781, -4.088, -1.927], [-7.708, 0.0, -1.927], [-9.634, -4.088, -1.927], [-3.854, -10.9, -1.927], [-1.927, -4.088, -1.927], [-7.708, -5.45, -1.927], [-5.781, 1.362, -1.927], [-1.927, -2.725, 0.0], [-3.854, -6.812, 0.0], [-5.781, -8.175, 0.0], [-3.854, -1.362, 0.0], [-5.781, 2.725, 0.0], [-7.708, -1.362, 0.0], [-9.634, -2.725, 0.0], [-7.708, 4.088, 0.0], [-5.781, -2.725, 0.0], [-7.708, -6.812, 0.0], [-3.854, -10.9, 1.927], [-1.927, -4.088, 1.927], [-3.854, -5.45, 1.927], [-5.781, -9.538, 1.927], [-7.708, -5.45, 1.927], [-5.781, 1.362, 1.927], [-7.708, 0.0, 1.927], [-9.634, -4.088, 1.927], [-3.854, 0.0, 1.927], [-5.781, -4.088, 1.927], [-9.634, -2.725, 3.854], [-7.708, 4.088, 3.854], [-1.927, -2.725, 3.854], [-3.854, -6.812, 3.854], [-5.781, -2.725, 3.854], [-7.708, -6.812, 3.854], [-5.781, 2.725, 3.854], [-7.708, -1.362, 3.854], [-5.781, -8.175, 3.854], [-3.854, -1.362, 3.854], [-7.717, -0.004, 5.782], [-9.633, -4.083, 5.801], [-3.851, -10.893, 5.767], [-1.931, -4.088, 5.781], [-3.851, -0.0, 5.782], [-5.784, -4.088, 5.774], [-7.712, -5.45, 5.765], [-5.789, 1.351, 5.778], [-3.861, -5.45, 5.765], [-5.784, -9.539, 5.801], [-3.878, -6.85, 7.664], [-7.731, -6.837, 7.67], [-7.701, 4.112, 7.697], [-7.713, -1.374, 7.71], [-3.839, -1.359, 7.716], [-5.773, -2.707, 7.683], [-1.91, -2.711, 7.697], [-5.802, 2.709, 7.703], [-9.64, -2.726, 7.745], [-5.808, -8.2, 7.757], [-3.865, -5.435, 9.511], [-7.735, -5.411, 9.518], [-7.705, 5.526, 9.594], [-5.804, -4.109, 9.568], [-3.858, -0.018, 9.662], [-7.728, -0.064, 9.668], [-1.937, -4.149, 9.573], [-5.792, 1.292, 9.614], [-9.624, -4.037, 9.732], [-1.944, 1.372, 9.756], [-7.749, 3.93, 11.295], [-7.686, -6.781, 11.392], [-3.777, -6.767, 11.423], [-5.737, 2.725, 11.447], [-2.015, -2.789, 11.45], [-3.933, -1.45, 11.541], [-5.868, -2.801, 11.504], [-5.71, -8.043, 11.635], [-7.699, -1.312, 11.701], [-9.641, -2.772, 11.8], [-8.081, 4.347, 13.51], [-7.698, -5.958, 13.545], [-3.727, -5.912, 13.554], [-6.1, -3.979, 13.648], [-7.246, -0.101, 13.79], [-5.633, 2.267, 13.778], [-1.945, -3.317, 13.808], [-4.195, -1.138, 13.873], [-9.985, -3.854, 14.032], [-5.411, -8.21, 14.077], [-4.049, -3.695, 14.854], [-4.368, -10.071, 14.898], [-9.821, -6.413, 14.936], [-9.434, 0.132, 14.914], [-6.353, -2.056, 14.939], [-7.518, -8.057, 14.934], [-7.612, 2.2, 15.023], [-5.691, -5.974, 15.229], [-8.076, -4.245, 15.308], [-2.255, -1.536, 15.35], [-5.216, 0.542, 15.34], [-3.28, -7.66, 15.365], [-2.794, 0.817, 16.138], [-8.555, -1.883, 16.151], [-7.844, 4.477, 16.525], [-3.494, -5.457, 16.543], [-5.891, -3.736, 16.581], [-5.427, 2.756, 16.599], [-8.533, 0.86, 17.11], [-6.639, -7.33, 17.159], [-6.013, -0.95, 17.169], [-3.377, -2.733, 17.198], [-9.15, -5.432, 17.205], [-4.068, -9.12, 17.208], [-6.916, -5.077, 18.237], [-3.741, -0.441, 18.082], [-4.413, -6.845, 18.229], [-1.12, -2.35, 18.206], [-9.504, -3.158, 18.098], [-6.342, 1.327, 18.226], [-5.317, -2.753, 18.814], [-5.988, -9.098, 18.755], [-2.757, -4.575, 18.796], [-11.093, -5.476, 18.813], [-7.914, -0.916, 18.754], [-8.556, -7.29, 18.836], [-5.009, -5.045, 19.823], [-1.832, -0.487, 19.728], [-10.152, -1.414, 19.763], [-6.952, 3.13, 19.822], [-7.611, -3.203, 19.743], [-4.371, 1.306, 19.762], [-7.556, -5.904, 20.576], [-4.346, -1.352, 20.523], [-5.014, -7.745, 20.543], [-1.779, -3.186, 20.553], [-10.128, -4.079, 20.528], [-6.942, 0.43, 20.542], [-7.266, -8.202, 21.538], [-4.045, -3.652, 21.549], [-4.692, -10.026, 21.518], [-9.197, -0.024, 21.538], [-9.829, -6.376, 21.548], [-6.613, -1.85, 21.523], [-5.643, -5.937, 22.149], [-2.45, -1.381, 22.104], [-3.089, -7.744, 22.109], [-7.576, 2.239, 22.14], [-8.233, -4.099, 22.112], [-5.015, 0.431, 22.106], [-5.966, -3.64, 23.121], [-2.742, 0.91, 23.111], [-3.388, -5.454, 23.133], [-7.894, 4.536, 23.115], [-8.523, -1.812, 23.113], [-5.316, 2.72, 23.129], [-6.636, -7.316, 23.892], [-3.417, -2.765, 23.876], [-4.061, -9.131, 23.864], [-8.561, 0.854, 23.886], [-9.2, -5.494, 23.871], [-5.992, -0.954, 23.861], [-6.95, -5.014, 24.883], [-3.743, -0.466, 24.85], [-4.358, -6.844, 24.888], [-1.156, -2.305, 24.868], [-9.508, -3.197, 24.855], [-6.291, 1.337, 24.883], [-5.342, -2.748, 25.446], [-5.966, -9.105, 25.457], [-2.767, -4.563, 25.471], [-11.115, -5.481, 25.441], [-7.89, -0.93, 25.465], [-8.551, -7.28, 25.47], [-5.045, -5.061, 26.453], [-1.822, -0.505, 26.42], [-10.139, -1.391, 26.463], [-6.966, 3.123, 26.465], [-7.595, -3.211, 26.455], [-4.366, 1.34, 26.457], [-7.557, -5.924, 27.252], [-4.377, -1.353, 27.181], [-5.003, -7.716, 27.239], [-1.781, -3.21, 27.241], [-10.136, -4.091, 27.172], [-6.922, 0.455, 27.24], [-7.245, -8.21, 28.236], [-4.085, -3.648, 28.151], [-4.685, -10.014, 28.165], [-9.154, -0.054, 28.272], [-9.848, -6.368, 28.179], [-6.622, -1.829, 28.235], [-5.67, -5.953, 28.894], [-2.45, -1.332, 28.75], [-3.025, -7.75, 28.771], [-7.601, 2.236, 28.844], [-8.249, -4.061, 28.786], [-4.971, 0.447, 28.789]]}, "structure_relaxed_in_r2scan": {"lattice_angstrom": [[-7.707, 5.45, 0.0], [-3.854, -10.9, 0.0], [-1.575, -4.902, 47.029]], "species": ["Ge", "Ge", "Ge", "Ge", "Ge", "Ge", "Ge", "Ge", "Ge", "Ge", "Ge", "Ge", "Rh", "Rh", "Rh", "Rh", "Rh", "Rh", "Rh", "Rh", "Rh", "Rh", "Rh", "Rh", "P", "Ga", "P", "P", "Ga", "P", "P", "Ga", "Ga", "Ga", "Ga", "P", "Ga", "Ga", "P", "Ga", "P", "Ga", "P", "P", "P", "P", "P", "Ga", "P", "Ga", "P", "Ga", "Ga", "Ga", "Ga", "Ga", "Ga", "Ga", "Ga", "P", "P", "P", "P", "P", "Ga", "P", "Ga", "P", "Ga", "P", "Ga", "P", "Ga", "P", "Ga", "P", "Ga", "P", "Ga", "P", "Ga", "P", "Ga", "P", "Ga", "P", "Ga", "P", "Ga", "P", "Ga", "P", "Ga", "P", "Ga", "P", "Ga", "P", "Ga", "P", "Ga", "P", "Ga", "P", "Ga", "P", "Ga", "P", "Ga", "P", "Ga", "P", "Ga", "P", "Ga", "P", "Ga", "P", "Ga", "P", "Ga", "P", "Ga", "P", "Ga", "P", "Ga", "P", "Ga", "P", "Ga", "P", "Ga", "P", "P", "P", "P", "P", "P", "Ga", "Ga", "Ga", "Ga", "Ga", "Ga", "Ga", "Ga", "P", "Ga", "Ga", "P", "P", "P", "P", "P", "P", "P", "Ga", "Ga", "P", "Ga", "Ga", "P", "Ga", "Ga", "Ga", "Ga", "P", "Ga", "P", "P", "Ga", "P", "P", "Rh", "Rh", "Rh", "Rh", "Rh", "Rh", "Rh", "Rh", "Rh", "Rh", "Rh", "Rh", "Ge", "Ge", "Ge", "Ge", "Ge", "Ge", "Ge", "Ge", "Ge", "Ge", "Ge", "Ge", "Rh", "Rh", "Rh", "Rh", "Rh", "Rh", "Rh", "Rh", "Rh", "Rh", "Rh", "Rh", "Ge", "Ge", "Ge", "Ge", "Ge", "Ge", "Ge", "Ge", "Ge", "Ge", "Ge", "Ge", "Rh", "Rh", "Rh", "Rh", "Rh", "Rh", "Rh", "Rh", "Rh", "Rh", "Rh", "Rh", "Ge", "Ge", "Ge", "Ge", "Ge", "Ge", "Ge", "Ge", "Ge", "Ge", "Ge", "Ge", "Rh", "Rh", "Rh", "Rh", "Rh", "Rh", "Rh", "Rh", "Rh", "Rh", "Rh", "Rh", "Ge", "Ge", "Ge", "Ge", "Ge", "Ge", "Ge", "Ge", "Ge", "Ge", "Ge", "Ge", "Rh", "Rh", "Rh", "Rh", "Rh", "Rh", "Rh", "Rh", "Rh", "Rh", "Rh", "Rh"], "cartesian_positions_angstrom": [[-7.586, -3.265, -17.256], [-1.814, -0.579, -17.24], [-10.217, -1.516, -17.233], [-4.432, 1.213, -17.237], [-5.009, -5.051, -17.164], [-6.958, 3.068, -17.129], [-5.752, -8.704, -16.657], [-2.411, -4.262, -16.592], [-7.657, -0.55, -16.554], [-8.142, -6.933, -16.527], [-10.898, -5.146, -16.256], [-5.066, -2.384, -16.194], [-8.605, -4.692, -15.508], [-2.629, -2.069, -15.42], [-5.963, -6.567, -15.363], [-5.531, -0.02, -15.35], [-3.59, -8.205, -15.32], [-7.915, 1.688, -15.055], [-6.063, 3.791, -14.95], [-1.49, 0.516, -14.974], [-9.54, -0.567, -14.923], [-7.303, -2.324, -14.911], [-3.777, 2.115, -14.936], [-4.164, -4.344, -14.867], [-9.347, -2.995, -14.036], [-0.566, -1.44, -13.95], [-5.584, -8.424, -13.827], [-5.817, 1.774, -13.826], [-3.572, -0.398, -13.835], [-2.192, -3.752, -13.755], [-6.046, -3.801, -13.572], [-3.995, -6.333, -13.593], [-7.519, -5.642, -13.536], [-7.362, -0.298, -13.51], [-9.522, -2.677, -11.648], [-3.826, -1.297, -11.62], [-5.811, 2.636, -11.572], [-5.751, -2.654, -11.547], [-7.76, 3.968, -11.613], [-2.014, -2.808, -11.522], [-7.761, -6.829, -11.531], [-5.76, -8.08, -11.471], [-7.636, -1.239, -11.406], [-3.792, -6.837, -11.364], [-9.613, -4.089, -9.722], [-1.932, 1.333, -9.663], [-5.78, -4.063, -9.638], [-7.702, 5.45, -9.734], [-5.758, 1.369, -9.596], [-3.855, -0.01, -9.652], [-1.933, -4.081, -9.566], [-7.7, -5.441, -9.634], [-3.853, -5.392, -9.545], [-7.694, 0.06, -9.507], [-9.64, -2.742, -7.752], [-5.776, -8.191, -7.722], [-5.763, 2.758, -7.702], [-5.783, -2.724, -7.7], [-1.919, -2.679, -7.691], [-7.692, 4.119, -7.75], [-3.862, -1.354, -7.71], [-7.685, -6.801, -7.705], [-3.857, -6.826, -7.685], [-7.716, -1.374, -7.659], [-3.861, 0.006, -5.783], [-5.774, -4.088, -5.774], [-7.699, -5.447, -5.779], [-5.784, 1.373, -5.783], [0.008, 0.002, -5.795], [-1.926, -4.075, -5.781], [-3.849, -5.45, -5.774], [-5.781, -9.543, -5.783], [-7.712, 0.008, -5.762], [-9.629, -4.085, -5.797], [-5.781, -8.175, -3.854], [-3.854, -1.362, -3.854], [-5.781, -2.725, -3.854], [-7.708, -6.812, -3.854], [-9.634, -2.725, -3.854], [-7.708, 4.088, -3.854], [-1.927, -2.725, -3.854], [-3.854, -6.812, -3.854], [-5.781, 2.725, -3.854], [-7.708, -1.362, -3.854], [-3.854, -5.45, -1.927], [-5.781, -9.538, -1.927], [-3.854, 0.0, -1.927], [-5.781, -4.088, -1.927], [-7.708, 0.0, -1.927], [-9.634, -4.088, -1.927], [-3.854, -10.9, -1.927], [-1.927, -4.088, -1.927], [-7.708, -5.45, -1.927], [-5.781, 1.362, -1.927], [-1.927, -2.725, 0.0], [-3.854, -6.812, 0.0], [-5.781, -8.175, 0.0], [-3.854, -1.362, 0.0], [-5.781, 2.725, 0.0], [-7.708, -1.362, 0.0], [-9.634, -2.725, 0.0], [-7.708, 4.088, 0.0], [-5.781, -2.725, 0.0], [-7.708, -6.812, 0.0], [-3.854, -10.9, 1.927], [-1.927, -4.088, 1.927], [-3.854, -5.45, 1.927], [-5.781, -9.538, 1.927], [-7.708, -5.45, 1.927], [-5.781, 1.362, 1.927], [-7.708, 0.0, 1.927], [-9.634, -4.088, 1.927], [-3.854, 0.0, 1.927], [-5.781, -4.088, 1.927], [-9.634, -2.725, 3.854], [-7.708, 4.088, 3.854], [-1.927, -2.725, 3.854], [-3.854, -6.812, 3.854], [-5.781, -2.725, 3.854], [-7.708, -6.812, 3.854], [-5.781, 2.725, 3.854], [-7.708, -1.362, 3.854], [-5.781, -8.175, 3.854], [-3.854, -1.362, 3.854], [-7.715, -0.007, 5.789], [-9.636, -4.08, 5.8], [-3.853, -10.895, 5.773], [-1.928, -4.087, 5.782], [-3.851, -0.002, 5.785], [-5.781, -4.089, 5.775], [-7.714, -5.448, 5.767], [-5.788, 1.353, 5.776], [-3.858, -5.453, 5.772], [-5.785, -9.537, 5.8], [-3.877, -6.846, 7.674], [-7.732, -6.832, 7.67], [-7.7, 4.118, 7.706], [-7.71, -1.372, 7.721], [-3.837, -1.36, 7.717], [-5.772, -2.709, 7.688], [-1.908, -2.714, 7.704], [-5.804, 2.712, 7.701], [-9.636, -2.729, 7.753], [-5.808, -8.197, 7.758], [-3.87, -5.437, 9.533], [-7.728, -5.416, 9.531], [-7.694, 5.532, 9.612], [-5.805, -4.102, 9.578], [-3.859, -0.026, 9.671], [-7.721, -0.06, 9.686], [-1.936, -4.153, 9.576], [-5.789, 1.296, 9.604], [-9.611, -4.031, 9.738], [-1.943, 1.367, 9.747], [-7.748, 3.943, 11.307], [-7.688, -6.805, 11.393], [-3.781, -6.784, 11.435], [-5.751, 2.711, 11.446], [-2.013, -2.779, 11.445], [-3.939, -1.446, 11.549], [-5.884, -2.793, 11.525], [-5.707, -8.077, 11.649], [-7.691, -1.277, 11.729], [-9.616, -2.762, 11.823], [-8.103, 4.338, 13.529], [-7.7, -5.941, 13.527], [-3.733, -5.894, 13.552], [-6.101, -4.008, 13.637], [-7.233, -0.047, 13.839], [-5.652, 2.269, 13.776], [-1.96, -3.301, 13.77], [-4.169, -1.111, 13.888], [-9.943, -3.812, 14.025], [-5.4, -8.173, 14.125], [-4.052, -3.718, 14.826], [-4.324, -10.041, 14.864], [-9.809, -6.399, 14.898], [-9.433, 0.164, 14.896], [-6.333, -2.052, 14.896], [-7.524, -8.037, 14.921], [-7.615, 2.239, 15.031], [-5.703, -5.98, 15.227], [-8.02, -4.242, 15.294], [-2.227, -1.53, 15.348], [-5.201, 0.572, 15.339], [-3.291, -7.608, 15.356], [-2.763, 0.838, 16.143], [-8.56, -1.872, 16.112], [-7.839, 4.496, 16.52], [-3.492, -5.442, 16.555], [-5.872, -3.728, 16.563], [-5.464, 2.75, 16.588], [-8.533, 0.848, 17.131], [-6.652, -7.322, 17.184], [-6.035, -0.953, 17.153], [-3.371, -2.735, 17.218], [-9.156, -5.424, 17.192], [-4.056, -9.116, 17.228], [-6.936, -5.06, 18.218], [-3.759, -0.444, 18.068], [-4.405, -6.853, 18.237], [-1.116, -2.348, 18.2], [-9.487, -3.165, 18.097], [-6.339, 1.308, 18.23], [-5.343, -2.745, 18.785], [-5.991, -9.11, 18.718], [-2.748, -4.589, 18.792], [-11.086, -5.49, 18.795], [-7.913, -0.927, 18.75], [-8.579, -7.282, 18.805], [-5.025, -5.054, 19.812], [-1.841, -0.5, 19.717], [-10.156, -1.435, 19.767], [-6.966, 3.108, 19.83], [-7.626, -3.216, 19.757], [-4.378, 1.298, 19.757], [-7.559, -5.893, 20.564], [-4.345, -1.347, 20.515], [-5.011, -7.742, 20.538], [-1.778, -3.174, 20.554], [-10.129, -4.079, 20.531], [-6.938, 0.432, 20.549], [-7.27, -8.198, 21.516], [-4.051, -3.652, 21.536], [-4.694, -10.028, 21.504], [-9.209, -0.018, 21.527], [-9.828, -6.381, 21.54], [-6.599, -1.858, 21.521], [-5.65, -5.936, 22.138], [-2.449, -1.378, 22.101], [-3.085, -7.747, 22.11], [-7.576, 2.236, 22.144], [-8.228, -4.098, 22.118], [-5.008, 0.431, 22.105], [-5.957, -3.635, 23.124], [-2.735, 0.928, 23.103], [-3.389, -5.446, 23.127], [-7.887, 4.549, 23.11], [-8.515, -1.795, 23.105], [-5.309, 2.729, 23.125], [-6.648, -7.33, 23.893], [-3.427, -2.772, 23.872], [-4.069, -9.14, 23.864], [-8.575, 0.837, 23.895], [-9.21, -5.504, 23.869], [-5.999, -0.96, 23.867], [-6.949, -5.023, 24.888], [-3.74, -0.467, 24.849], [-4.365, -6.844, 24.888], [-1.156, -2.309, 24.864], [-9.507, -3.198, 24.854], [-6.295, 1.337, 24.884], [-5.341, -2.752, 25.452], [-5.957, -9.112, 25.465], [-2.78, -4.555, 25.473], [-11.116, -5.483, 25.446], [-7.883, -0.938, 25.482], [-8.56, -7.275, 25.476], [-5.05, -5.068, 26.459], [-1.826, -0.513, 26.421], [-10.151, -1.395, 26.458], [-6.973, 3.113, 26.467], [-7.599, -3.226, 26.456], [-4.372, 1.334, 26.453], [-7.556, -5.914, 27.26], [-4.367, -1.344, 27.173], [-4.996, -7.71, 27.241], [-1.767, -3.19, 27.236], [-10.13, -4.075, 27.162], [-6.917, 0.474, 27.242], [-7.243, -8.204, 28.244], [-4.063, -3.658, 28.17], [-4.669, -10.02, 28.184], [-9.16, -0.044, 28.265], [-9.86, -6.359, 28.188], [-6.612, -1.825, 28.237], [-5.66, -5.962, 28.916], [-2.458, -1.331, 28.748], [-3.029, -7.747, 28.779], [-7.608, 2.223, 28.872], [-8.255, -4.066, 28.797], [-4.962, 0.447, 28.789]]}}, {"contact_face": "(100)", "contact_strains_percent": [2.6, -4.1], "area_angstrom2": 105.0, "formula": "Ga71Ge40P69Rh50", "electron_barrier_eV": 1.34, "hole_barrier_eV": 0.89, "interface_energy_J_per_m2": 0.92, "k_mesh": [4, 2, 1], "largest_force_eV_per_angstrom": 0.09, "relaxation_settled": true, "thickest_mixed_layer_angstrom": 0.8, "contact_atoms": 90, "contact_atoms_over_3.6_angstrom_from_the_semiconductors": 52, "structure_from_the_learned_potential": {"lattice_angstrom": [[-7.707, 5.45, 0.0], [-3.854, -10.9, 0.0], [-1.038, -3.507, 39.735]], "species": ["Rh", "Rh", "Rh", "Rh", "Rh", "Rh", "Rh", "Rh", "Rh", "Rh", "Ge", "Ge", "Ge", "Ge", "Ge", "Ge", "Ge", "Ge", "Ge", "Ge", "Rh", "Rh", "Rh", "Rh", "Rh", "Rh", "Rh", "Rh", "Ga", "P", "Ga", "Ga", "Ga", "P", "Rh", "Rh", "P", "Ga", "Ga", "P", "P", "P", "Ga", "Ga", "Ga", "P", "Ga", "P", "Ga", "P", "P", "P", "P", "Ga", "Ga", "P", "P", "Ga", "Ga", "Ga", "Ga", "Ga", "Ga", "Ga", "Ga", "P", "P", "P", "P", "P", "Ga", "P", "Ga", "P", "Ga", "P", "Ga", "P", "Ga", "P", "Ga", "P", "Ga", "P", "Ga", "P", "Ga", "P", "Ga", "P", "Ga", "P", "Ga", "P", "Ga", "P", "Ga", "P", "Ga", "P", "Ga", "P", "Ga", "P", "Ga", "P", "Ga", "P", "Ga", "P", "Ga", "P", "Ga", "P", "Ga", "P", "Ga", "P", "Ga", "P", "Ga", "P", "Ga", "P", "Ga", "P", "Ga", "P", "Ga", "P", "Ga", "P", "Ga", "P", "Ga", "P", "Ga", "P", "Ga", "P", "P", "P", "P", "P", "Ga", "P", "Ga", "Ga", "Ga", "Ga", "Ga", "Ga", "P", "P", "Ga", "Ga", "P", "Ga", "P", "P", "Ga", "P", "P", "Ga", "P", "P", "Rh", "P", "Ga", "Ga", "Ga", "Rh", "Rh", "Rh", "Rh", "Rh", "Rh", "Rh", "Rh", "Rh", "Ge", "Ge", "Ge", "Ge", "Ge", "Ge", "Ge", "Ge", "Ge", "Ge", "Rh", "Rh", "Rh", "Rh", "Rh", "Rh", "Rh", "Rh", "Rh", "Rh", "Ge", "Ge", "Ge", "Ge", "Ge", "Ge", "Ge", "Ge", "Ge", "Ge", "Rh", "Rh", "Rh", "Rh", "Rh", "Rh", "Rh", "Rh", "Rh", "Rh", "Ge", "Ge", "Ge", "Ge", "Ge", "Ge", "Ge", "Ge", "Ge", "Ge"], "cartesian_positions_angstrom": [[-5.29, -1.246, -18.029], [-6.479, -6.501, -18.028], [-6.016, 2.283, -18.022], [-4.407, -4.407, -17.956], [-10.564, -5.578, -17.984], [-1.906, 1.012, -17.988], [-1.159, -2.018, -17.984], [-3.513, -7.729, -17.91], [-8.048, 0.18, -17.888], [-7.24, -3.353, -17.867], [-4.382, 0.741, -16.979], [-8.734, -6.808, -16.915], [-3.422, -2.425, -16.919], [-9.502, -3.702, -16.894], [-2.642, -5.725, -16.848], [-5.308, -8.064, -16.395], [-7.078, -1.423, -16.203], [-6.016, -4.854, -16.144], [-0.593, -0.15, -16.144], [-7.499, 2.246, -16.152], [-7.06, -6.9, -15.229], [-4.854, -1.197, -15.147], [-1.819, -2.045, -15.143], [-8.811, 0.492, -15.113], [-2.816, 1.082, -15.165], [-3.877, -4.096, -15.034], [-7.883, -3.681, -14.994], [-3.166, -8.382, -14.934], [-4.889, 2.387, -14.406], [-5.718, -3.071, -14.068], [-8.856, -1.66, -14.045], [-3.937, -6.215, -13.873], [-6.54, 0.118, -13.849], [-5.31, -8.629, -13.76], [-0.42, 0.137, -13.692], [-7.212, 2.464, -13.661], [-2.122, -3.661, -13.556], [-3.123, -0.619, -13.46], [-8.055, -5.658, -13.431], [-9.952, -4.214, -13.28], [-7.827, 4.163, -11.827], [-7.72, -1.351, -11.726], [-5.782, -2.692, -11.694], [-5.839, 2.75, -11.596], [-5.704, -8.014, -11.49], [-3.776, -6.696, -11.5], [-9.675, -2.765, -11.4], [-7.739, -6.804, -11.433], [-1.936, -2.743, -11.373], [-3.836, -1.377, -11.399], [-5.79, -4.059, -9.713], [-1.884, 1.374, -9.679], [-5.801, 1.365, -9.684], [-7.687, 5.4, -9.723], [-7.703, -0.047, -9.707], [-1.883, -4.121, -9.537], [-9.636, -4.124, -9.525], [-3.853, -5.377, -9.592], [-3.833, 0.064, -9.584], [-7.694, -5.433, -9.537], [-5.774, -2.716, -7.752], [-5.79, 2.716, -7.727], [-5.752, -8.188, -7.714], [-1.909, -2.706, -7.662], [-9.644, -2.712, -7.654], [-7.7, 4.094, -7.741], [-7.705, -1.373, -7.741], [-3.856, -6.794, -7.698], [-3.846, -1.346, -7.692], [-7.693, -6.843, -7.671], [-3.855, 0.005, -5.767], [-5.779, -4.073, -5.806], [-7.696, -5.449, -5.768], [-5.782, 1.364, -5.792], [0.006, -0.003, -5.788], [-1.922, -4.094, -5.766], [-3.86, -5.44, -5.769], [-5.774, -9.544, -5.785], [-7.701, -0.008, -5.794], [-9.63, -4.095, -5.758], [-5.781, -8.175, -3.854], [-3.854, -1.362, -3.854], [-5.781, -2.725, -3.854], [-7.708, -6.812, -3.854], [-9.634, -2.725, -3.854], [-7.708, 4.088, -3.854], [-1.927, -2.725, -3.854], [-3.854, -6.812, -3.854], [-5.781, 2.725, -3.854], [-7.708, -1.362, -3.854], [-3.854, -5.45, -1.927], [-5.781, -9.538, -1.927], [-3.854, 0.0, -1.927], [-5.781, -4.088, -1.927], [-7.708, 0.0, -1.927], [-9.634, -4.088, -1.927], [-3.854, -10.9, -1.927], [-1.927, -4.088, -1.927], [-7.708, -5.45, -1.927], [-5.781, 1.362, -1.927], [-1.927, -2.725, 0.0], [-3.854, -6.812, 0.0], [-5.781, -8.175, 0.0], [-3.854, -1.362, 0.0], [-5.781, 2.725, 0.0], [-7.708, -1.362, 0.0], [-9.634, -2.725, 0.0], [-7.708, 4.088, 0.0], [-5.781, -2.725, 0.0], [-7.708, -6.812, 0.0], [-3.854, -10.9, 1.927], [-1.927, -4.088, 1.927], [-3.854, -5.45, 1.927], [-5.781, -9.538, 1.927], [-7.708, -5.45, 1.927], [-5.781, 1.362, 1.927], [-7.708, 0.0, 1.927], [-9.634, -4.088, 1.927], [-3.854, 0.0, 1.927], [-5.781, -4.088, 1.927], [-9.634, -2.725, 3.854], [-7.708, 4.088, 3.854], [-1.927, -2.725, 3.854], [-3.854, -6.812, 3.854], [-5.781, -2.725, 3.854], [-7.708, -6.812, 3.854], [-5.781, 2.725, 3.854], [-7.708, -1.362, 3.854], [-5.781, -8.175, 3.854], [-3.854, -1.362, 3.854], [-7.726, 0.01, 5.777], [-9.631, -4.114, 5.8], [-3.857, -10.902, 5.791], [-1.928, -4.077, 5.797], [-3.85, 0.055, 5.728], [-5.794, -4.119, 5.741], [-7.712, -5.49, 5.806], [-5.801, 1.384, 5.781], [-3.853, -5.465, 5.786], [-5.77, -9.526, 5.796], [-3.829, -1.383, 7.563], [-3.866, -6.899, 7.677], [-7.764, -1.372, 7.685], [-7.695, -6.869, 7.762], [-5.795, -2.632, 7.549], [-7.705, 4.169, 7.79], [-5.828, 2.772, 7.706], [-1.895, -2.691, 7.718], [-9.627, -2.771, 7.749], [-5.794, -8.265, 7.809], [-3.862, -5.423, 9.462], [-3.909, -0.082, 9.45], [-5.71, -3.99, 9.395], [-5.891, 1.183, 9.435], [-7.588, -5.396, 9.589], [-7.914, -0.057, 9.635], [-1.991, -4.014, 9.645], [-7.547, 5.466, 9.818], [-1.985, 1.263, 9.785], [-9.482, -3.972, 9.795], [-5.45, -3.175, 11.536], [-4.137, -6.289, 11.648], [-4.401, -0.925, 11.623], [-5.824, 1.587, 11.666], [-6.786, 4.157, 11.739], [-8.432, -1.054, 11.801], [-8.128, -3.296, 11.763], [-7.439, -5.604, 11.912], [-6.616, -8.664, 11.901], [-1.839, -3.576, 12.033], [-10.353, -3.62, 12.44], [-4.762, 3.581, 12.875], [-6.4, -1.257, 12.973], [-5.398, -5.063, 13.084], [-2.546, -5.755, 13.151], [-4.608, -7.877, 13.239], [-3.69, -2.342, 13.247], [-7.399, 2.557, 13.245], [-4.213, 0.618, 13.278], [-7.808, 5.421, 13.332], [-8.041, 0.272, 14.192], [-7.399, -3.301, 14.174], [-1.536, -1.878, 14.328], [-2.047, 1.128, 14.328], [-6.603, -6.71, 14.364], [-3.932, -4.31, 14.903], [-5.517, 2.228, 14.908], [-10.077, -5.412, 15.047], [-4.84, -1.024, 15.05], [-2.985, -7.552, 15.066], [-7.075, -1.396, 15.919], [-6.23, -4.686, 15.932], [-7.808, 2.06, 16.002], [-2.101, -5.513, 16.008], [-8.307, -6.765, 16.052], [-8.975, -3.556, 16.058], [-5.354, -8.061, 16.074], [-0.849, -0.268, 16.124], [-3.781, 0.925, 16.1], [-3.048, -2.365, 16.119], [-6.73, 3.863, 17.207], [-3.557, -9.292, 17.22], [-6.088, 0.575, 17.126], [-4.423, -6.011, 17.073], [-5.319, -2.756, 17.162], [-1.756, -3.762, 17.787], [-2.529, -0.546, 17.862], [-8.723, -1.631, 17.744], [-7.103, -8.193, 17.818], [-7.885, -4.94, 17.812], [-7.191, 2.028, 18.865], [-0.196, -0.215, 18.978], [-6.435, -1.253, 18.838], [-4.832, -7.806, 18.9], [-5.651, -4.628, 18.829], [-3.573, -2.501, 18.916], [-4.31, 0.796, 18.899], [-2.771, -5.714, 18.867], [-8.901, -6.855, 18.966], [-9.639, -3.562, 18.983], [-1.272, -2.143, 20.023], [-1.959, 1.144, 20.008], [-8.241, 0.082, 19.921], [-6.647, -6.554, 20.018], [-7.377, -3.191, 20.032], [-4.045, -4.339, 20.612], [-4.729, -1.055, 20.641], [-3.154, -7.521, 20.671], [-5.492, 2.197, 20.628], [-9.989, -5.367, 20.744]]}, "structure_relaxed_in_r2scan": {"lattice_angstrom": [[-7.707, 5.45, 0.0], [-3.854, -10.9, 0.0], [-1.021, -3.527, 39.729]], "species": ["Rh", "Rh", "Rh", "Rh", "Rh", "Rh", "Rh", "Rh", "Rh", "Rh", "Ge", "Ge", "Ge", "Ge", "Ge", "Ge", "Ge", "Ge", "Ge", "Ge", "Rh", "Rh", "Rh", "Rh", "Rh", "Rh", "Rh", "Rh", "Ga", "P", "Ga", "Ga", "Ga", "P", "Rh", "Rh", "P", "Ga", "Ga", "P", "P", "P", "Ga", "Ga", "Ga", "P", "Ga", "P", "Ga", "P", "P", "P", "P", "Ga", "Ga", "P", "P", "Ga", "Ga", "Ga", "Ga", "Ga", "Ga", "Ga", "Ga", "P", "P", "P", "P", "P", "Ga", "P", "Ga", "P", "Ga", "P", "Ga", "P", "Ga", "P", "Ga", "P", "Ga", "P", "Ga", "P", "Ga", "P", "Ga", "P", "Ga", "P", "Ga", "P", "Ga", "P", "Ga", "P", "Ga", "P", "Ga", "P", "Ga", "P", "Ga", "P", "Ga", "P", "Ga", "P", "Ga", "P", "Ga", "P", "Ga", "P", "Ga", "P", "Ga", "P", "Ga", "P", "Ga", "P", "Ga", "P", "Ga", "P", "Ga", "P", "Ga", "P", "Ga", "P", "Ga", "P", "Ga", "P", "Ga", "P", "P", "P", "P", "P", "Ga", "P", "Ga", "Ga", "Ga", "Ga", "Ga", "Ga", "P", "P", "Ga", "Ga", "P", "Ga", "P", "P", "Ga", "P", "P", "Ga", "P", "P", "Rh", "P", "Ga", "Ga", "Ga", "Rh", "Rh", "Rh", "Rh", "Rh", "Rh", "Rh", "Rh", "Rh", "Ge", "Ge", "Ge", "Ge", "Ge", "Ge", "Ge", "Ge", "Ge", "Ge", "Rh", "Rh", "Rh", "Rh", "Rh", "Rh", "Rh", "Rh", "Rh", "Rh", "Ge", "Ge", "Ge", "Ge", "Ge", "Ge", "Ge", "Ge", "Ge", "Ge", "Rh", "Rh", "Rh", "Rh", "Rh", "Rh", "Rh", "Rh", "Rh", "Rh", "Ge", "Ge", "Ge", "Ge", "Ge", "Ge", "Ge", "Ge", "Ge", "Ge"], "cartesian_positions_angstrom": [[-5.303, -1.27, -18.047], [-6.496, -6.472, -18.007], [-5.996, 2.284, -18.05], [-4.42, -4.382, -17.963], [-10.571, -5.581, -17.988], [-1.9, 1.01, -18.007], [-1.169, -2.015, -17.978], [-3.551, -7.678, -17.919], [-8.055, 0.194, -17.896], [-7.273, -3.359, -17.879], [-4.372, 0.734, -17.004], [-8.76, -6.799, -16.874], [-3.398, -2.423, -16.905], [-9.522, -3.67, -16.947], [-2.642, -5.697, -16.84], [-5.365, -8.082, -16.42], [-7.086, -1.41, -16.215], [-6.035, -4.828, -16.155], [-0.651, -0.183, -16.173], [-7.484, 2.241, -16.191], [-7.055, -6.878, -15.212], [-4.879, -1.206, -15.168], [-1.783, -2.108, -15.1], [-8.787, 0.526, -15.097], [-2.848, 1.072, -15.151], [-3.896, -4.093, -15.038], [-7.89, -3.655, -14.996], [-3.219, -8.447, -14.998], [-4.851, 2.34, -14.361], [-5.756, -3.066, -14.059], [-8.98, -1.654, -14.16], [-4.22, -6.275, -13.962], [-6.561, 0.057, -13.742], [-5.311, -8.695, -13.745], [-0.406, 0.129, -13.707], [-7.178, 2.455, -13.659], [-2.212, -3.736, -13.528], [-3.171, -0.657, -13.479], [-8.109, -5.644, -13.455], [-9.951, -4.182, -13.29], [-7.815, 4.137, -11.833], [-7.676, -1.311, -11.718], [-5.77, -2.698, -11.671], [-5.83, 2.749, -11.578], [-5.694, -8.034, -11.483], [-3.796, -6.676, -11.557], [-9.664, -2.711, -11.453], [-7.729, -6.799, -11.457], [-1.917, -2.785, -11.381], [-3.81, -1.396, -11.389], [-5.774, -4.06, -9.7], [-1.877, 1.366, -9.67], [-5.782, 1.367, -9.665], [-7.67, 5.4, -9.742], [-7.671, -0.053, -9.693], [-1.868, -4.139, -9.526], [-9.625, -4.094, -9.573], [-3.845, -5.39, -9.615], [-3.822, 0.058, -9.582], [-7.688, -5.421, -9.56], [-5.764, -2.72, -7.742], [-5.778, 2.723, -7.722], [-5.747, -8.184, -7.714], [-1.901, -2.709, -7.668], [-9.635, -2.715, -7.67], [-7.69, 4.099, -7.746], [-7.691, -1.375, -7.73], [-3.847, -6.797, -7.709], [-3.838, -1.35, -7.69], [-7.687, -6.83, -7.684], [-3.85, 0.004, -5.77], [-5.771, -4.078, -5.798], [-7.691, -5.45, -5.773], [-5.778, 1.366, -5.788], [0.011, -0.001, -5.793], [-1.917, -4.091, -5.765], [-3.851, -5.445, -5.777], [-5.771, -9.541, -5.783], [-7.697, -0.006, -5.794], [-9.624, -4.093, -5.765], [-5.781, -8.175, -3.854], [-3.854, -1.362, -3.854], [-5.781, -2.725, -3.854], [-7.708, -6.812, -3.854], [-9.634, -2.725, -3.854], [-7.708, 4.088, -3.854], [-1.927, -2.725, -3.854], [-3.854, -6.812, -3.854], [-5.781, 2.725, -3.854], [-7.708, -1.362, -3.854], [-3.854, -5.45, -1.927], [-5.781, -9.538, -1.927], [-3.854, 0.0, -1.927], [-5.781, -4.088, -1.927], [-7.708, 0.0, -1.927], [-9.634, -4.088, -1.927], [-3.854, -10.9, -1.927], [-1.927, -4.088, -1.927], [-7.708, -5.45, -1.927], [-5.781, 1.362, -1.927], [-1.927, -2.725, 0.0], [-3.854, -6.812, 0.0], [-5.781, -8.175, 0.0], [-3.854, -1.362, 0.0], [-5.781, 2.725, 0.0], [-7.708, -1.362, 0.0], [-9.634, -2.725, 0.0], [-7.708, 4.088, 0.0], [-5.781, -2.725, 0.0], [-7.708, -6.812, 0.0], [-3.854, -10.9, 1.927], [-1.927, -4.088, 1.927], [-3.854, -5.45, 1.927], [-5.781, -9.538, 1.927], [-7.708, -5.45, 1.927], [-5.781, 1.362, 1.927], [-7.708, 0.0, 1.927], [-9.634, -4.088, 1.927], [-3.854, 0.0, 1.927], [-5.781, -4.088, 1.927], [-9.634, -2.725, 3.854], [-7.708, 4.088, 3.854], [-1.927, -2.725, 3.854], [-3.854, -6.812, 3.854], [-5.781, -2.725, 3.854], [-7.708, -6.812, 3.854], [-5.781, 2.725, 3.854], [-7.708, -1.362, 3.854], [-5.781, -8.175, 3.854], [-3.854, -1.362, 3.854], [-7.722, 0.011, 5.778], [-9.625, -4.102, 5.807], [-3.854, -10.888, 5.784], [-1.925, -4.08, 5.791], [-3.845, 0.054, 5.731], [-5.792, -4.114, 5.741], [-7.708, -5.483, 5.807], [-5.794, 1.388, 5.779], [-3.853, -5.464, 5.787], [-5.771, -9.518, 5.8], [-3.831, -1.392, 7.558], [-3.865, -6.884, 7.686], [-7.754, -1.359, 7.696], [-7.682, -6.846, 7.766], [-5.795, -2.641, 7.559], [-7.703, 4.174, 7.769], [-5.808, 2.789, 7.692], [-1.892, -2.686, 7.702], [-9.628, -2.757, 7.762], [-5.792, -8.261, 7.818], [-3.846, -5.413, 9.479], [-3.898, -0.106, 9.458], [-5.711, -3.992, 9.408], [-5.855, 1.199, 9.411], [-7.603, -5.384, 9.625], [-7.878, -0.006, 9.633], [-1.984, -3.984, 9.647], [-7.584, 5.462, 9.8], [-2.015, 1.282, 9.809], [-9.511, -3.982, 9.807], [-5.471, -3.175, 11.57], [-4.161, -6.319, 11.65], [-4.41, -0.929, 11.634], [-5.671, 1.743, 11.6], [-6.826, 4.12, 11.689], [-8.412, -0.977, 11.785], [-8.208, -3.216, 11.743], [-7.444, -5.506, 11.974], [-6.657, -8.647, 11.955], [-1.818, -3.602, 12.038], [-10.383, -3.659, 12.497], [-4.819, 3.694, 12.94], [-6.415, -1.295, 12.985], [-5.368, -5.057, 13.077], [-2.554, -5.767, 13.137], [-4.652, -7.9, 13.241], [-3.672, -2.346, 13.269], [-7.364, 2.478, 13.218], [-4.249, 0.61, 13.285], [-7.815, 5.334, 13.339], [-8.064, 0.233, 14.207], [-7.403, -3.295, 14.192], [-1.5, -1.957, 14.357], [-2.026, 1.094, 14.342], [-6.591, -6.702, 14.363], [-3.933, -4.302, 14.93], [-5.514, 2.213, 14.922], [-10.047, -5.435, 15.047], [-4.836, -1.034, 15.083], [-3.028, -7.549, 15.062], [-7.066, -1.396, 15.929], [-6.248, -4.696, 15.928], [-7.808, 2.049, 15.987], [-2.089, -5.537, 16.012], [-8.283, -6.816, 16.063], [-8.999, -3.532, 16.061], [-5.363, -8.066, 16.075], [-0.825, -0.301, 16.129], [-3.753, 0.901, 16.099], [-3.045, -2.358, 16.128], [-6.722, 3.843, 17.205], [-3.572, -9.296, 17.211], [-6.053, 0.567, 17.111], [-4.406, -6.02, 17.056], [-5.313, -2.778, 17.17], [-1.738, -3.791, 17.793], [-2.526, -0.558, 17.894], [-8.703, -1.635, 17.76], [-7.091, -8.202, 17.824], [-7.897, -4.947, 17.817], [-7.18, 1.988, 18.846], [-0.191, -0.214, 18.977], [-6.423, -1.248, 18.836], [-4.84, -7.797, 18.886], [-5.648, -4.67, 18.809], [-3.561, -2.541, 18.915], [-4.314, 0.808, 18.907], [-2.762, -5.737, 18.87], [-8.905, -6.882, 18.966], [-9.652, -3.551, 18.984], [-1.248, -2.152, 20.001], [-1.974, 1.155, 19.989], [-8.247, 0.063, 19.918], [-6.669, -6.571, 20.005], [-7.361, -3.212, 20.002], [-4.051, -4.359, 20.605], [-4.696, -1.064, 20.642], [-3.174, -7.524, 20.676], [-5.51, 2.171, 20.627], [-9.991, -5.375, 20.737]]}}], "notes_on_the_results": {"notes": ["in 1 of its 4 cells the two crystals have mixed, so the interface isn't abrupt: the barrier there is that of the mixed layer found, and not of the contact's own crystal and face, and the interface energy includes the heat of that reaction, as far as this thin cell and short search let it go", "the search could add or remove atoms at the chemical potentials given, as if from a reservoir, and the interface energy includes what that gained; had the two crystals been their only source, with pure elements left over, the same cells would give 1.47 J/m², or less if those elements reacted in turn", "the learned potential has this contact's own cell up to 4% from r²SCAN's, so its choice of cells, and the strain energy that the interface energy rests on, are less sure"]}, "run_times": ["structure search with the learned potential PET-MAD, 7 runs (84 to 282 atoms): 540 to 1,968 s each on 16 vCPUs (AMD EPYC, Intel Xeon).", "r²SCAN relaxation in our DFT code, 2 runs (84 to 142 atoms): 77 to 281 s each on 16 vCPUs (AMD EPYC).", "r²SCAN single point in our DFT code (84 atoms): 434 s on 16 vCPUs (Intel Xeon).", "r²SCAN single point in our DFT code (142 atoms): 270 s on 16 vCPUs (Intel Xeon).", "r²SCAN relaxation in our DFT code, 2 runs (230 to 282 atoms): 376 to 449 s each on 60 vCPUs (AMD EPYC, Intel Xeon).", "r²SCAN single point in our DFT code, 2 runs (230 to 282 atoms): 244 to 327 s each on 60 vCPUs (Intel Xeon)."]}